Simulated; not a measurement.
{"formula": "C3H9N9O", "space_group": "P2_1", "property": "band gap", "method": {"name": "HSE06, without phonons or spin–orbit coupling, but for the values that name the coupling", "program": "dft", "known_error": "In our tests on crystals of molecules or rare-gas atoms, HSE06's gap was 2 to 4.6 eV narrower than our G₀W₀'s and 3.8 narrower than one measured band gap, though 0.3 above one edge of absorption."}, "notes": ["HSE06's band edges were sought on its k-mesh, at points where the ground state's bands lie at or near their edges, and where its own levels pointed to a narrower gap. So a place that symmetry doesn't fix is usually taken from those bands, and is only rough.", "Coordinates of k are in the reciprocal axes of the conventional cell."], "structure": {"cell": {"a": 7.231, "b": 4.614, "c": 11.276, "beta": 101.1}, "sites": [["C", "2a", 0.0929, 0, 0.2024], ["C", "2a", 0.2326, 0.4948, 0.9091], ["C", "2a", 0.2724, 0.6168, 0.5705], ["H", "2a", 0.0336, 0.3322, 0.0858], ["H", "2a", 0.1166, 0.3334, 0.4543], ["H", "2a", 0.1127, 0.2068, 0.7748], ["H", "2a", 0.1925, 0.6971, 0.3342], ["H", "2a", 0.265, 0.3294, 0.1722], ["H", "2a", 0.3492, -0.0273, 0.3125], ["H", "2a", 0.3595, 0.3127, 0.4636], ["H", "2a", 0.412, 0.2093, 0.8449], ["H", "2a", 0.485, 0.933, 0.0382], ["O", "2a", 0.2151, 0.6983, 0.9774], ["N", "2a", 0.0812, 0.3793, 0.8275], ["N", "2a", 0.1345, 0.2427, 0.1501], ["N", "2a", 0.1329, 0.7655, 0.6047], ["N", "2a", 0.2189, 0.9334, 0.6958], ["N", "2a", 0.221, 0.8707, 0.2842], ["N", "2a", 0.2465, 0.4328, 0.4743], ["N", "2a", 0.4003, 0.8906, 0.7159], ["N", "2a", 0.3958, 0.3555, 0.9095], ["N", "2a", 0.4399, 0.6892, 0.6378]], "relaxed_in": "r²SCAN+rVV10", "starting_structure": "a calculated one from the Materials Cloud three-dimensional crystals database, as copied in the data set Massive Atomic Diversity"}, "values": {"band_gap_eV": 4.94, "gap_type": "indirect", "valence_top_at": "zone-boundary point k = (0.5, 0.5, −0.5)", "conduction_bottom_at": "near k = (0, 0.31, 0.46)", "least_direct_gap_eV": 4.98, "least_direct_gap_at": "near k = (0, 0.44, 0.5)", "band_gap_with_spin_orbit_eV": 4.94}, "ground_state": {"method": "r²SCAN+rVV10", "program": "dft", "energy_above_hull_meV_per_atom": 94, "band_gap_eV": 4.04, "magnetic_order": "none"}, "notes_on_the_results": {"notes": ["Spin–orbit coupling doesn't change the gap in r²SCAN on this structure, and so is taken not to change HSE06's."]}, "run_times": {"this_property": ["HSE06 single point with band energies (44 atoms, 18 k-points, bands at 8 k-points): 35 s on 16 vCPUs (AMD EPYC).", "r²SCAN single point (44 atoms, 30 k-points): 52 s on 4 vCPUs (Intel Xeon).", "r²SCAN single point (44 atoms, 100 k-points): 14 s on 16 vCPUs (AMD EPYC).", "r²SCAN single point with band energies, 3 runs (44 atoms, 30 k-points): from 8 s (bands at 46 k-points) to 18 s (bands at 70 k-points) on 16 vCPUs (AMD EPYC), summing to 38 s.", "r²SCAN+SOC single point with band energies (44 atoms, 30 k-points, with a search for the band edges over many further k-points): 93 s on 16 vCPUs (AMD EPYC).", "Together these used 51 vCPU-minutes.", "Of these, the runs added for a study of the band edges with spin–orbit coupling (methods run: r²SCAN, r²SCAN+SOC) used 42 vCPU-minutes.", "A calculation may also rest on runs that weren't added for it."]}}